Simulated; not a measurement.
{"formula": "KFeO2", "space_group": "Pbca", "property": "relaxed structure and ground state", "method": {"name": "vdW-DF3-opt2", "program": "VASP 6.6.1", "in_general": "The crystal is relaxed with density functional theory in VASP, a plane-wave PAW code, using vdW-DF3-opt2, a nonlocal van der Waals functional, with spin. DFT starts from a learned potential's guess (PET-MAD or PET-OMat) where that lies near the starting structure, and from the starting structure too where the guess goes far. A few collinear magnetic orders are tried wherever a moment survives, and the relaxation keeps the starting symmetry unless such an order lowers it. All this is at 0 K, for perfectly ordered crystals, without zero-point energy, spin–orbit coupling or a Hubbard U. VASP gives the energies, forces and stresses, and our own optimiser moves the atoms and the cell, with the stress corrected for the finite cutoff.", "caveats": ["This functional's exchange is a GGA's, which makes a magnetic insulator's gap far too narrow, or closes it. In our test rev-vdW-DF2 gave NiCl₂ 1.0 eV, where HSE06 gave 4.2."]}, "notes": ["This functional's exchange is a GGA's, which makes a magnetic insulator's gap far too narrow, or closes it. In our test rev-vdW-DF2 gave NiCl₂ 1.0 eV, where HSE06 gave 4.2."], "values": {"volume_Å3_per_atom": 15.17, "density_g_per_cm3": 3.47, "formation_energy_eV_per_atom": -1.679, "band_gap_eV": 1.62, "least_direct_gap_eV": 1.62, "magnetic_order": "antiferromagnetic", "net_spin_moment_μB_per_formula_unit": 0.0, "largest_atomic_spin_moment_μB": 3.14}, "structure": {"cell": {"a": 5.519, "b": 11.099, "c": 15.846}, "sites": [["K", "8c", 0.1989, 0.2345, 0.1831], ["K", "8c", 0.2423, 0.0173, 0.561], ["Fe", "8c", 0.2156, 0.2365, 0.4349], ["Fe", "8c", 0.2633, 0.508, 0.8105], ["O", "8c", 0.0581, 0.5234, 0.2143], ["O", "8c", 0.0782, 0.6993, 0.0155], ["O", "8c", 0.1475, 0.5928, 0.3983], ["O", "8c", 0.1771, 0.166, 0.8417]], "relaxed_in": "vdW-DF3-opt2", "starting_structure": "a measured one from the Crystallography Open Database", "before_relaxation": {"space_group": "Pbca", "cell": {"a": 5.577, "b": 11.227, "c": 15.89}, "sites": [["K", "8c", 0.184, 0.238, 0.18], ["K", "8c", 0.242, 0.008, 0.572], ["Fe", "8c", 0.215, 0.237, 0.435], ["Fe", "8c", 0.243, 0.506, 0.817], ["O", "8c", 0.068, 0.519, 0.216], ["O", "8c", 0.091, 0.711, 0.017], ["O", "8c", 0.157, 0.584, 0.404], ["O", "8c", 0.218, 0.169, 0.839]]}}, "measured": ["Measured at an unlisted temperature: a = 5.577 Å, b = 11.227 Å and c = 15.890 Å (Tomkowicz and Szytuła, Journal of Physics and Chemistry of Solids 38, 1117, 1977; COD 1530885). The relaxed volume is 2.4% smaller. In the measured cell, the relaxed fractional coordinates put every atom within 0.24 Å of its measured place. One K atom's 2 nearest K in the measured crystal lie at a mean of 3.31 Å, and in the relaxed one the same atoms lie at a mean of 3.39 Å. Either the calculation or the measurement may be at fault, since published coordinates are often much less sure than the cell."], "notes_on_the_results": {"notes": ["Relaxed KFeO₂: space group Pbca, 64 atoms in the primitive cell, 15.17 Å³ per atom, 3.47 g/cm³", "Neighbours: K1 has 8 O at 2.74 to 3.34 Å and 1 Fe at 3.26 Å [1 more O at 3.58 Å]. K2 has 7 O at 2.63 to 3.38 Å and 1 Fe at 3.15 Å [1 more O at 3.56 Å]. Fe1 and Fe2 have 4 O at 1.84 to 1.86 Å [FeO₄ tetrahedron, angles 107 to 114°]. O1 has 2 Fe at 1.85 Å (131° apart) and 4 K (2 at 2.67 to 2.74 and 2 at 3.19 to 3.34 Å). O2 and O3 have 2 Fe at 1.85 to 1.86 Å (130 to 138° apart) and 3 K at 2.63 to 2.95 Å. O4 has 2 Fe at 1.84 and 1.85 Å (139° apart) and 4 K at 2.75 to 3.30 Å. The shortest K–K distance is 3.32 Å and Fe–Fe 3.36 Å.", "DFT ends in this structure both from the starting structure and from a learned potential's guess.", "Formation energy: −1.679 eV per atom, from bcc K (space group Im-3m), ferromagnetic bcc Fe (space group Im-3m) and O₂ molecules.", "Magnetism: antiferromagnetic, with no net moment. Spins are opposed in all of the Fe2–Fe2 pairs at 3.36 Å and in all of the Fe1–Fe2 pairs at 3.36 Å. The spins form alternating (120) layers, 2.0 Å apart. The moments within atomic spheres, whose radii are about 0.4 of each atom's shortest bond and so grow with it, are Fe1 ±3.14, Fe2 ±3.14 μB. A doubled cell would be over our limit of 80 atoms, so spins that are one cell apart were parallel in every start.", "This is the lowest state found from nine collinear starts. On the structure relaxed from parallel spins, rougher runs with fewer k-points give the states these energies in meV per Fe, by the share of pairs that are opposed: this order (all of Fe2–Fe2 at 3.40 Å, all of Fe1–Fe2 at 3.40 Å, all at 3.47 Å and all of Fe1–Fe1 at 3.50 Å), −605; all of Fe2–Fe2 at 3.40 Å, none of Fe1–Fe2 at 3.40 Å, all at 3.47 Å and all of Fe1–Fe1 at 3.50 Å, −477; all of Fe2–Fe2 at 3.40 Å, all of Fe1–Fe2 at 3.40 Å, none at 3.47 Å and all of Fe1–Fe1 at 3.50 Å, −476; parallel, 0. With each relaxed and with the full k-points, this state lies 673 meV per Fe below parallel spins. The list leaves out further states, from −466 up. In the list, the state at 0 is a metal.", "Band gap (vdW-DF3-opt2): 1.62 eV, direct, at the zone-boundary point k = (0.5, 0, 0). Here k is in the reciprocal axes of the conventional cell."]}, "run_times": {"this_calculation": ["The learned potential PET-OMat, first guess at the structure, which DFT may not use (64 atoms): 15 s on 4 vCPUs (AMD EPYC).", "VASP, vdW-DF3-opt2 single point, 13 runs (64 atoms): from 10 min (6 k-points, spin-polarised, light settings) to 54 min (48 k-points, spin-polarised) on 32 vCPUs, summing to 4.7 h.", "The learned potential PET-OMat, finite-difference Hessian to precondition DFT's relaxation, 4 runs (64 atoms): 13 to 24 s each on 4 vCPUs, summing to 77 s.", "VASP, vdW-DF3-opt2 relaxation, 4 runs (64 atoms, spin-polarised): from 64 min (6 k-points, 6 steps) to 4.8 h (8 k-points, 16 steps) on 32 vCPUs (AMD EPYC), summing to 10 h.", "VASP, vdW-DF3-opt2 single point with band energies (64 atoms, 30 k-points, bands at 87 k-points, spin-polarised): 6.6 h on 32 vCPUs (AMD EPYC).", "Together these used 691 vCPU-hours."]}}